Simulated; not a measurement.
{"property": "core-level binding energies and their shifts (XPS)", "surface": "α-cristobalite SiO₂(101) with 4.9 single silanols per nm²", "species": "What this step leaves on the surface.", "step": "Co-reactant's ligand exchange, on α-cristobalite SiO₂(101) with 4.9 single silanols per nm²: first Mn(EtCp)₂ binds at O–H and loses EtCp as EtCpH; and in this step H₂O replaces the grafted group's EtCp with OH, releasing EtCpH", "equation": "O–Mn(EtCp)* + H₂O → O–Mn(OH)* + EtCpH", "notation": "A star marks what is bound to the surface. The atoms before a grafted atom count the surface's hydrogens that its ligands have taken, and it may be bonded to more. EtCp is ethylcyclopentadienyl.", "molecules": ["Mn(EtCp)₂, bis(ethylcyclopentadienyl)manganese", "H₂O, water", "EtCpH, 1-ethylcyclopentadiene"], "structure_from": "r²SCAN+rVV10 in our DFT code relaxed it, after a search with a learned potential. In that functional the step's energy is +0.10 eV, where a negative one is downhill. That doesn't show that the step occurs, and the product may have lower forms.", "series": ["Core levels after a step on α-cristobalite SiO₂(101) with 4.9 single silanols per nm²: first M(EtCp)₂ binds at O–H and loses EtCp as EtCpH; and in this step H₂O replaces the grafted group's EtCp with OH, releasing EtCpH, changing the central atom M", "Core levels after a step on α-cristobalite SiO₂(101) with 4.9 single silanols per nm²: first MnL₂ binds at O–H and loses L as HL; and in this step H₂O replaces the grafted group's L with OH, releasing HL, changing the ligand L", "Core levels after a step on α-cristobalite SiO₂(101) with 4.9 single silanols per nm²: first Mn(EtCp)₂ binds at O–H and loses EtCp as EtCpH; and in this step HY replaces the grafted group's EtCp with Y, releasing EtCpH, changing the molecule HY"], "slab": "The slab was cut from the bulk crystal, with two sheets of tetrahedra. Its lowest layers are held at the bulk's places, and their cut bonds are capped with H. Its top was annealed with the learned potential PET-MAD-S 1.6, and r²SCAN+rVV10 then chose among several forms. Here its cell has 65 O, 32 Si, 16 H and Mn in all, on 1.63 nm², which makes 0.61 of the added species per nm².", "definition": "A binding energy is the energy that takes one electron out of that atom's core shell, with the other electrons relaxed and the nuclei held, as in the main line of an X-ray photoelectron spectrum (XPS). It counts from the clean face's vacuum level, with the substrate's own lines held where they are on the clean face, as spectra are aligned in practice. A measured spectrum counts from the sample's Fermi level, and so lies several eV lower, so it's the distances between the lines here, the substrate's included, that compare with one. A shift is this line less the other, so that a positive one is a higher binding energy. Its initial-state part is the change in the depth of the shell's Kohn–Sham level without a hole, and its final-state part is the rest, which is negative where the hole is better screened. Satellites, multiplets and vibrations are left out.", "method": "Plane-wave PAW DFT in VASP 6.6.1, in r²SCAN, HSE06 and PBEsol, all on that one structure, with a cutoff of 450 eV, real-space projectors, Gaussian smearing of 0.05 eV, the Γ point, and the Coulomb kernel cut off across the vacuum. The PAW files are O, Si_GW, H and Mn_sv. Each energy is the difference of two self-consistent total energies, with and without the hole (ΔSCF). The hole is spherical and has no spin, and the rest of the core is frozen. The runs are spin-polarised, with the total moment held at 5 μB. The electron leaves the slab. Our own classical correction turns the thin slab, with a hole in every cell, into a thick solid with one hole. It treats the hole as a charge in a layered dielectric (after Komsa and Pasquarello, Phys. Rev. Lett. 110, 095505, 2013), whose permittivity is the slab's own answer to a field in r²SCAN. With a hole the bands' fillings are held, with few or no empty bands, so VASP's warnings of too few bands and of their order are expected. The energy is minimised until a step gains under 3 meV, or for at most 21 steps (twice, if those still gain over 30), in PBEsol from the ground state's orbitals, and then in each other functional from the last one's. That aims at the state which grows out of the ground state, though where the hole pulls an empty level down, electrons can drift into it. Charges are Bader's, from critic2, and count the hole's own. They're only a rough guide to a shift, since a hole makes its atom's basin swell, and the border between two atoms of one element moves easily. So a species' gain of Bader electrons overstates what the hole draws from the slab, most of all where its atom is bonded to the surface. A bond here is a distance within about 0.4 Å of the sum of two covalent radii.", "scale": "The calculation gives only differences, so each functional is made to match one measured line of each element, which no shift depends on: Mn 2p3/2 at 638.7 eV from the Fermi level in ferromagnetic MnP (as given by Grosvenor, 2008), with HSE06 made to match r²SCAN on Mn(MeCp)(CO)3 gas instead; O 1s at 539.9 eV in H2O gas (as given by Ozaki et al., 2016); Si 2p3/2 at 107.1 eV in SiH4 gas (our estimate from the 107.3 eV that Ozaki et al., 2016 give for Si 2p, which we take for the doublet's centre). ", "known_errors": "Our lab check was on OH, water and small molecules on oxides, half of them on TiO₂. r²SCAN missed 14 measured shifts between two lines of one element in one sample by 0.30 eV on average, or 11% of their mean size (HSE06 by 0.31 eV and PBEsol by 0.29 eV), and by 1.1 at most, and had the right sign in 14 of the 14 of 0.2 eV or more. It missed 4 distances between lines of unlike elements by 0.34 eV on average, or 0.16% (HSE06 by 0.26 eV and PBEsol by 0.53 eV), and by 0.5 at most. That met our own marks. It had no case like this one, with such a species on this sort of substrate, so these values' errors may be larger. A transition metal's own line in a compound is less sure: r²SCAN missed 6 measured shifts of Ti, Cr, Fe and Co between gases by 0.45 eV on average, or 18% (HSE06 by 0.30 eV). The scale of Mn is set in a metallic crystal, and carries over to other materials less well. On such scales r²SCAN's binding energies of gases were off from measurements by -0.1 to +0.1 eV for Sn, -1.2 to -0.3 eV for Ti, -1.1 to -0.3 eV for Cr, +0.3 to +0.4 eV for Fe and +0.2 to +0.9 eV for Co (at most 0.3%), and no other element was tested. A distance between such a line and another element's has that error too, and shifts between like compounds should be surer. On the molecules by which we chose the PAW files, r²SCAN's shifts differed on average from those of all-electron PySCF, whose whole core relaxes, by 0.03 eV for O (2%; 8 molecules; 0.05 eV in the final-state part alone) and 0.18 eV for Si (7%; 6 molecules; 0.11 eV in the final-state part alone). No all-electron calculation has tested the frozen core of Mn. In tests on a few insulators and semiconductors, a line moved by 0.03 eV on average and 0.16 at most with the holes twice as far apart, at the same coverage (21 holes, in PBEsol); by 0.03 eV on average and 0.10 at most with a thicker slab (9 holes, in PBEsol); by 0.01 eV on average and 0.08 at most with a finer k-mesh (15 holes, in PBEsol); by 0.03 eV on average and 0.13 at most with a cutoff of 600 eV and exact projectors (9 holes, in r²SCAN). Between our thin slabs of one compound, the distance of the substrate's own lines from each other varies by up to about 0.4 eV (0.7 in SrTiO₃). No shift of a surface species from a free molecule was checked against measurements, and such a one also has the error of the face's vacuum level. The lines are for this coverage, and include the field of the species in the other cells. In three PBEsol tests outside metals, a quarter of the coverage moved a line by 0.14 to 0.37 eV, or 14 to 27% of the species' change to the vacuum level. A line also depends on its structure: bonds 0.02 Å shorter moved one molecule's Hf 4f by 0.22 eV.", "substrate": {"about": "Its own lines are of a hole on one atom near the clean slab's middle, which is only 4 Å under its outermost atoms, moved by their initial-state shifts to the mean of that element's atoms there.", "binding_energy_eV": {"Si 2p3/2": {"r²SCAN": 108.64, "HSE06": 108.69, "PBEsol": 108.4}, "O 1s": {"r²SCAN": 537.97, "HSE06": 537.95, "PBEsol": 537.94}}, "electronic_permittivity_in_the_slab's_middle_in_r²SCAN": 2.2, "change_of_the_vacuum_level_from_the_clean_face's_in_r²SCAN_eV": -0.35}, "lines": [{"line": "Mn 2p3/2", "atom": "Mn1", "which_is": "Mn in HMnO, bonded to O, and to 2 O of the surface", "atoms_like_it_with_itself": 1, "bond_lengths_ang": {"O": [1.9], "surface O": [1.87, 2.24]}, "height_over_the_clean_face's_outermost_heavy_atom_ang": 0.4, "rerun": "One of its first runs failed, stalled or didn't settle. So r²SCAN and HSE06 were run again from r²SCAN's own ground state, and those are the values here. PBEsol's correction for the images takes the new dipole too. At first r²SCAN gave 647.86 eV.", "doubt": "Its energy was slow to settle, probably as electrons drifted into a level that the hole pulls down. So every functional's value may include some or all of that transfer, and a measured line may be split, or lie higher. The atom has a moment, so its measured line is split by the hole's spin, and this is only about the mean of those parts.", "binding_energy_eV": {"r²SCAN": 647.93, "HSE06": 648.33, "PBEsol": 647.61}, "shifts": [{"from": "free Mn(MeCp)(CO)3's Mn bonded to 8 C", "eV": {"r²SCAN": 1.89, "HSE06": 2.28, "PBEsol": 1.43}, "initial-state_part_in_r²SCAN_eV": 0.0, "final-state_part_in_r²SCAN_eV": 1.89}], "in_r²SCAN": {"bader_charge_without_and_with_the_hole_e": [1.46, 1.71], "species'_gain_of_bader_electrons_with_the_hole": 0.54, "moment_without_and_with_the_hole_muB": [4.26, 3.81], "correction_for_the_hole's_images_already_included_eV": 2.05}}, {"line": "O 1s", "atom": "O2", "which_is": "O in HMnO, bonded to H and Mn", "atoms_like_it_with_itself": 1, "bond_lengths_ang": {"H": [0.96], "Mn": [1.9]}, "hydrogen_bonds": ["accepted from O, 1.55 Å from the H"], "height_over_the_clean_face's_outermost_heavy_atom_ang": 1.5, "binding_energy_eV": {"r²SCAN": 537.58, "HSE06": 537.54, "PBEsol": 537.68}, "shifts": [{"from": "the substrate's own line", "eV": {"r²SCAN": -0.39, "HSE06": -0.42, "PBEsol": -0.26}, "initial-state_part_in_r²SCAN_eV": -0.49, "final-state_part_in_r²SCAN_eV": 0.1}, {"from": "free H2O's O bonded to 2 H", "eV": {"r²SCAN": -2.32, "HSE06": -2.36, "PBEsol": -2.22}, "initial-state_part_in_r²SCAN_eV": 0.1, "final-state_part_in_r²SCAN_eV": -2.42}], "in_r²SCAN": {"bader_charge_without_and_with_the_hole_e": [-1.3, -0.77], "species'_gain_of_bader_electrons_with_the_hole": 0.22, "correction_for_the_hole's_images_already_included_eV": 2.18}}, {"line": "O 1s", "atom": "O3", "which_is": "surface O bonded to H and Si, and to Mn of the species", "atoms_like_it_with_itself": 1, "bond_lengths_ang": {"H": [0.97], "Si": [1.66], "species Mn": [2.24]}, "height_over_the_clean_face's_outermost_heavy_atom_ang": 0.0, "binding_energy_eV": {"r²SCAN": 539.64, "HSE06": 539.65, "PBEsol": 539.55}, "shifts": [{"from": "the substrate's own line", "eV": {"r²SCAN": 1.67, "HSE06": 1.7, "PBEsol": 1.61}, "initial-state_part_in_r²SCAN_eV": 1.27, "final-state_part_in_r²SCAN_eV": 0.4}], "in_r²SCAN": {"bader_charge_without_and_with_the_hole_e": [-1.46, -0.86], "correction_for_the_hole's_images_already_included_eV": 2.03}}, {"line": "O 1s", "atom": "O4", "which_is": "surface O bonded to Si, and to Mn of the species", "atoms_like_it_with_itself": 1, "bond_lengths_ang": {"Si": [1.59], "species Mn": [1.87]}, "height_over_the_clean_face's_outermost_heavy_atom_ang": -0.4, "binding_energy_eV": {"r²SCAN": 536.55, "HSE06": 536.5, "PBEsol": 536.66}, "shifts": [{"from": "the substrate's own line", "eV": {"r²SCAN": -1.43, "HSE06": -1.45, "PBEsol": -1.28}, "initial-state_part_in_r²SCAN_eV": -0.98, "final-state_part_in_r²SCAN_eV": -0.45}], "in_r²SCAN": {"bader_charge_without_and_with_the_hole_e": [-1.51, -0.85], "correction_for_the_hole's_images_already_included_eV": 2.0}}], "agreement_of_the_functionals": {"shifts_whose_sign_they_agree_on": 5, "shifts_whose_sign_they_disagree_on": 0, "their_mean_span": "0.28 eV, or 18% of the shifts' mean size"}, "clean_face's_top_atoms'_binding_energies_in_r²SCAN_eV": ["O bonded to H and Si, 0.3 Å deep: 538.52", "O bonded to 2 Si, 1.3 Å deep: 538.13", "O bonded to 2 Si, 1.9 Å deep: 538.04", "O bonded to 2 Si, 2.9 Å deep: 537.98"], "structure": {"about": "In Å, with z along the outward normal. The atoms with lines are numbered, and the rest of the species and the slab's nearest atoms follow.", "cell_ang": [[12.857, 0.0, 0.0], [-2.052, 12.692, 0.0], [0.0, 0.0, 21.0]], "atoms": ["Mn1 0.00 0.00 0.00", "O2 -1.25 0.91 1.11", "O3 0.91 2.02 -0.31", "O4 1.11 -1.32 -0.72", "H -1.73 0.49 1.83", "H 0.50 2.56 0.37", "H -2.17 1.57 0.06", "Si 1.05 -2.05 -2.13", "Si 1.19 2.75 -1.78", "O -2.59 2.00 -0.76", "O 1.35 1.51 -2.80", "O 1.71 -1.08 -3.27", "O -0.13 3.60 -2.14", "O 1.84 -3.46 -2.14", "O -0.48 -2.41 -2.58", "O 2.46 3.71 -1.69", "O -1.81 -0.24 -2.03", "H 4.04 -1.57 -0.04", "Si 2.43 0.36 -3.21", "O 3.61 0.45 -2.11", "Si -2.67 1.16 -2.14"]}, "run_times": ["the ground state of a slab in VASP, in PBEsol and then r²SCAN and then HSE06, with its answer to a field (114 atoms): 2,473 s on 16 vCPUs (AMD EPYC).", "a core hole of a slab in VASP, in PBEsol and then r²SCAN and then HSE06, 4 runs (114 atoms): 1,252 to 1,761 s each on 16 vCPUs (AMD EPYC, Intel Xeon).", "a core hole of a slab in VASP, in r²SCAN and then HSE06 (114 atoms): 1,985 s on 16 vCPUs (Intel Xeon)."]}